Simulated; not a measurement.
{"formula": "Mn6O11F", "space_group": "C2", "property": "magnetic moments under pressure", "method": {"name": "r²SCAN+U (U = 1.7 eV on Mn), from cells of slightly less and more volume with the shape and atoms relaxed, at 0 K", "program": "dft", "known_error": "In our tests of r²SCAN on three strongly magnetic metals, the net moment's fall with pressure was within 12% of the measured one in two of them, but three times too small in YFe₂, and in 29 crystals whose d ln m/d ln V was 1 or more, another meta-GGA found no magnetic order in half, and typically differed by a factor of two in the rest."}, "notes": ["The remaining notes are on the crystal's structure and ground state.", "r²SCAN+U can choose the wrong magnetic order, or give one to a crystal that really has none."], "caution": "The crystal's structure or ground state is in some doubt; see the notes after the results.", "values": {"log_moment_slope_with_log_volume": 0.54, "hydrostatic_bulk_modulus_GPa": 216}, "structure": {"cell": {"a": 8.496, "b": 6.347, "c": 6.841, "beta": 111.55}, "sites": [["Mn", "2a", 0, 0, 0], ["Mn", "2b", 0, 0.0193, 0.5], ["Mn", "4c", 0.1666, 0.5241, 0.6667], ["Mn", "4c", 0.1749, 0.5285, 0.1754], ["O", "2a", 0, 0.7114, 0], ["O", "4c", 0.0658, 0.5215, 0.3703], ["O", "4c", 0.1011, 0.0202, 0.2942], ["O", "4c", 0.1646, 0.2168, 0.6643], ["O", "4c", 0.1655, 0.828, 0.6659], ["O", "4c", 0.2301, 0.0192, 0.0346], ["F", "2a", 0, 0.3204, 0]], "relaxed_in": "r²SCAN+U (U = 1.7 eV on Mn)", "starting_structure": "a calculated one from the Materials Project"}, "ground_state": {"method": "r²SCAN+U", "program": "dft", "energy_above_hull_meV_per_atom": 28, "magnetic_order": "antiferromagnetic", "kind_of_order_is_decided_in_this_method": false}, "notes_on_the_results": {"notes": ["With 2% less and more volume (steps of 0.02 in ln V), and the shape and atoms relaxed, in the same magnetic order, the pressure changes by +4.56 and −4.08 GPa, which is a bulk modulus of 216 GPa. Each 1% of volume changes a by 0.28%, b by 0.44% and c by 0.31%, and the angles too.", "The integral of the spin density's size, which is 1.13 μB per atom, changes by −1.06% when squeezed and by +1.10% when stretched, so d ln m/d ln V is 0.54.", "The remaining notes are on the crystal's structure and ground state.", "The magnetic order is undecided, since the lowest states are too close to rank with confidence.", "The crystal comes out as a metal with its U, which suits insulators: a U favours moments, and an order of charges or orbitals that would open a gap can be missed."]}, "run_times": {"this_property": ["r²SCAN+U relaxation in a fixed cell, 7 runs (36 atoms, 280 k-points, spin-polarised): from 2.3 min (3 steps) to 14 min (5 steps) on 16 vCPUs, summing to 50 min."]}}